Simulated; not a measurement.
{"formula": "MgTiNb", "space_group": "P4/nmm", "property": "electric field gradients and quadrupole couplings", "method": {"name": "r²SCAN", "program": "dft", "known_error": "In our tests on 74 crystals, 83 quadrupole couplings of various elements lay typically 10% from the measured ones, and within 25% four times in five, though small ones can be far off."}, "notes": ["The gradients are for atoms at rest. Vzz is the tensor's principal value of largest size. A coupling is the size of eQVzz/h, for the isotope's tabulated quadrupole moment Q (Stone, IAEA, INDC(NDS)-0833, 2021)."], "caution": "Some of these results are doubtful; see the notes after them.", "structure": {"origin_choice": 2, "cell": {"a": 3.307, "c": 10.558}, "sites": [["Mg", "2c", 0.25, 0.25, 0.0944], ["Ti", "2c", 0.25, 0.25, 0.7192], ["Nb", "2c", 0.25, 0.25, 0.4248]], "relaxed_in": "r²SCAN", "starting_structure": "a calculated one from the Alexandria database"}, "values": {"sites": {"Mg": {"Vzz_1e21_V_per_m2": -0.4, "asymmetry": 0.0, "isotope": "25Mg", "quadrupole_coupling_size_MHz": 1.93, "highest_NQR_line_MHz": 0.58}, "Ti": {"Vzz_1e21_V_per_m2": 1.39, "asymmetry": 0.0, "isotope": "49Ti", "quadrupole_coupling_size_MHz": 8.28, "highest_NQR_line_MHz": 1.77}, "Nb": {"Vzz_1e21_V_per_m2": 4.58, "asymmetry": 0.0, "Vzz_axis": "along c (towards a neighbouring Ti)", "isotope": "93Nb", "quadrupole_coupling_size_MHz": 35.5, "highest_NQR_line_MHz": 5.91}}}, "ground_state": {"method": "r²SCAN", "program": "dft", "energy_above_hull_meV_per_atom": 53, "magnetic_order": "none"}, "notes_on_the_results": {"notes": ["By Löwdin's projections, Nb's d orbitals hold 4.55 electrons, and dxy + dx²−y² − (dxz + dyz)/2 − dz² is +0.01, with z along the axis of Vzz. These counts move charge from anions to cations, so they compare only between sites with like neighbours, and to about 0.03 electron. A positive imbalance makes Vzz more positive, but uneven p orbitals, which aren't counted, often outweigh it.", "At Mg and Ti, a coarser mesh of k-points may change the gradient by up to a quarter, or by 0.04 × 10²¹ V/m² where it is small."]}, "run_times": {"this_property": ["r²SCAN single point with electric field gradients (6 atoms, 3,380 k-points): 9 s on 16 vCPUs (AMD EPYC).", "r²SCAN single point with electric field gradients (6 atoms, 1,568 k-points): 12 s on 4 vCPUs (AMD EPYC).", "r²SCAN single point (6 atoms, 726 k-points): 7 s on 4 vCPUs (AMD EPYC).", "Together these used 3.7 vCPU-minutes."]}}